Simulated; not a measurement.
{"formula": "AgPtF5", "space_group": "C2/c", "property": "elastic stiffness", "method": {"name": "r²SCAN, from the stresses under small strains with the atoms relaxed, at 0 K", "program": "dft", "known_error": "In our tests of r²SCAN on semiconductors and insulators without moments, the bulk modulus was typically 6% from the measured one (167 crystals), and the shear modulus 4%, mostly too high (57). The strained cells have tetrahedra with Blöchl's correction."}, "notes": ["The values leave out spin–orbit coupling.", "The remaining notes are on the crystal's structure and ground state.", "r²SCAN puts Cu's and Ag's filled d levels too high, so such a compound's gap is typically 1 to 2 eV too narrow, and can close."], "caution": "Some of these results are doubtful; see the notes after them.", "structure": {"cell": {"a": 8.794, "b": 6.916, "c": 7.438, "beta": 110.83}, "sites": [["Ag", "4e", 0, 0.47, 0.25], ["Pt", "4a", 0, 0, 0], ["F", "4e", 0, 0.101, 0.25], ["F", "8f", 0.054, 0.2693, 0.9735], ["F", "8f", 0.2276, 0.0725, 0.6236]], "relaxed_in": "r²SCAN", "starting_structure": "a calculated one from the Alexandria database"}, "values": {"bulk_modulus_GPa": null, "shear_modulus_GPa": null, "young_modulus_GPa": null, "poisson_ratio": null, "elastically_stable": null, "elastic_constants_GPa": null, "density_g_per_cm3": 6.25}, "ground_state": {"method": "r²SCAN", "program": "dft", "energy_above_hull_meV_per_atom": 33, "magnetic_order": "none"}, "notes_on_the_results": {"notes": ["A strain of about 1% moves atoms by up to 0.68 Å, too far for the stresses to be taken as linear in it, so there are no reliable elastic constants. The crystal is very soft along that motion, or unstable. Atoms of the site F1, counting that element's sites in the structure's order, move furthest, one of them roughly along [2−11], under the strain ε₂ = +1%, ε₄ = −1.5% (x along a and y in the plane of a and b).", "A linear fit to the stresses all the same gives, in GPa, C₁₁ = 41.9, C₁₂ = 1.7, C₁₃ = 6.9, C₂₂ = 57.2, C₂₃ = 25.2, C₃₃ = 63.8, C₄₄ = −9.7, C₅₅ = 22.5, C₆₆ = −12.6, C₁₅ = 19.5, C₂₅ = −9.1, C₃₅ = −18.0, C₄₆ = 17.3 (atoms relaxed under strains of about 1%, x along a and y in the plane of a and b). By those the crystal would be mechanically unstable, but such a fit can't show that it is. These numbers may be far off, and don't count as results.", "The remaining notes are on the crystal's structure and ground state.", "The crystal lies 33 meV per atom above another structure of this formula, one built by analogy with a form of AgGeF₅, in space group C2/c too but with its atoms arranged differently."]}, "run_times": {"this_property": ["r²SCAN relaxation in a fixed cell for the elastic constants, 8 runs (14 atoms, 1,296 k-points): from 36 s (5 steps) to 2.2 min (10 steps) on 16 vCPUs, summing to 9.5 min."]}}